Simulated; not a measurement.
{"formula": "BaSrAgZn", "space_group": "F-43m", "property": "Bader charges", "method": {"name": "r²SCAN, with Bader's analysis of the density", "program": "our DFT code", "known_error": "In our tests on over 100 crystals, our DFT code's and VASP's mean charges of an element differed by 0.01 e in the median, and by about 0.3 e at most, in perchlorates, where our DFT code's match a calculation with all the electrons."}, "notes": ["A Bader charge is not an oxidation state: in a salt it's usually smaller, and in an alloy it also counts how the atoms share the space.", "Our own script averages the atoms' charges, and gives any maximum of the density on a bond between two like atoms of a non-metal or metalloid to those atoms.", "Electrons between the atoms, as in an electride, count as an atom's unless the density has a maximum there."], "values": {"mean_charges_e": {"Ba": 1.06, "Sr": 1.26, "Ag": -1.26, "Zn": -1.06}, "mean_basin_volumes_Å3": {"Ba": 29.9, "Sr": 22.9, "Ag": 38.7, "Zn": 36.0}}, "structure": {"cell": {"a": 7.988}, "sites": [["Ba", "4a", 0, 0, 0], ["Sr", "4b", 0.5, 0.5, 0.5], ["Ag", "4c", 0.25, 0.25, 0.25], ["Zn", "4d", 0.75, 0.75, 0.75]], "relaxed_in": "r²SCAN", "starting_structure": "a calculated one from the Alexandria database"}, "ground_state": {"method": "r²SCAN", "program": "our DFT code", "energy_above_hull_meV_per_atom": 67, "magnetic_order": "none"}, "run_times": {"this_property": ["Our DFT code, r²SCAN single point with Bader charges (4 atoms, 12×12×12 k-mesh): 15 s on 4 vCPUs (AMD EPYC)."]}}